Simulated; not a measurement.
{"formula": "Zr3Ni3As4", "space_group": "I-43d", "property": "effective masses", "method": {"name": "r²SCAN without spin–orbit coupling or phonons, as the bare bands' conductivity masses, averaged over each edge's carriers at 300 K", "program": "The DFT code and BoltzTraP2 26.3.1", "known_error": "We have no test on the edges of a gap that may lie between d levels, whose masses depend strongly on the functional."}, "notes": ["The distance to the next band is the least at one k-point, among the states within 0.1 eV of the edge.", "Coordinates of k are in the reciprocal axes of the conventional cell."], "values": {"electron_mass_mₑ": 0.66, "electron_density_of_states_mass_mₑ": 1.1, "effective_density_of_conduction_states_at_300_K_per_cm3": 2.7e+19, "conduction_bottom_at": "Γ", "distance_to_the_next_conduction_band_eV": 0.0, "hole_mass_mₑ": 2.1, "hole_density_of_states_mass_mₑ": 9.6, "effective_density_of_valence_states_at_300_K_per_cm3": 7.4e+20, "valence_top_at": "near k = (0.29, 0.29, 0)", "distance_to_the_next_valence_band_eV": 0.0}, "structure": {"cell": {"a": 8.632}, "sites": [["Zr", "12a", 0.375, 0, 0.25], ["Ni", "12b", 0.875, 0, 0.25], ["As", "16c", 0.0799, 0.0799, 0.0799]], "relaxed_in": "r²SCAN", "starting_structure": "a calculated one from the Open Quantum Materials Database"}, "ground_state": {"method": "r²SCAN", "program": "dft", "energy_above_hull_meV_per_atom": 14, "magnetic_order": "none"}, "notes_on_the_results": {"notes": ["Two bands meet at the conduction bottom, to within 5 meV.", "The remaining notes are on the crystal's structure and ground state.", "At its size, the gap in r²SCAN is typically 20 to 40% too narrow, by our tests, and can be under half the real one."]}, "run_times": {"this_property": ["r²SCAN single point with band energies, 2 runs (20 atoms, 5×5×5 k-mesh): 27 s (bands at 16 k-points) and 39 s (bands at 23 k-points) on 4 vCPUs (AMD EPYC).", "r²SCAN single point with band energies, 4 runs (20 atoms, 5×5×5 k-mesh): from 28 s (bands at 80 k-points) to 1.8 min (bands at 320 k-points) on 16 vCPUs (AMD EPYC), summing to 4.6 min.", "BoltzTraP2, band interpolation and Boltzmann transport (20 atoms, 7 bands, 307 irreducible k-points): 8 s on 4 vCPUs (AMD EPYC).", "Together these used 79 vCPU-minutes."]}}